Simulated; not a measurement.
{"material": "rutile TiO₂ with 1 Mg for Ti and 2 Ta for Ti in 16 formula units, in the lowest arrangement found, stress-free", "wanted": "its permittivity, soft modes and gap, as a capacitor's dielectric", "series": ["rutile TiO₂ with n times 1 Mg for Ti and 2 Ta for Ti, in the lowest arrangement found, stress-free: the share changes", "rutile TiO₂ with 1 Mg for Ti in 16 formula units, made neutral, in the lowest arrangement found, stress-free: what makes it neutral changes", "rutile TiO₂ with 1 Mg for Ti and 2 M for Ti in 16 formula units, in the lowest arrangement found, stress-free: M changes", "rutile TiO₂ with 1 M for Ti and 2 Ta for Ti in 16 formula units, in the lowest arrangement found, stress-free: M changes"], "method": "Plane-wave PAW DFT in VASP 6.6.1 (a patched build, r10), at 0 K and without spin, in a neutral periodic cell, Ti₁₃MgTa₂O₃₂. It has a cutoff of 600 eV, mostly the GW potentials, a correction for Pulay stress, and 8 k-points, moved a quarter of a step off Γ. The learned potential PET-MAD relaxed all 27 distinct arrangements of the added and missing atoms. It then searched for distortions from 201 shaken starts, and PBEsol relaxed its lowest 6 minima and went on from the lowest. The arrangements had two searches, of which the second and longer favoured symmetric ones, and replaced the first only if PBEsol put it 3 meV per formula unit lower. Each functional relaxed the atoms and the lattice itself, and went on downhill wherever a vibration at Γ was unstable, alone or with a strain, whose stiffness was taken from the learned potential. So only distortions with this cell's period were tried. Force constants are by central differences: along all 141 directions in PBEsol, and along the soft and polar ones (22 in r²SCAN+rVV10 and 24 in the LDA) in the others, with PBEsol's between the rest. Optical permittivities and Born charges are by perturbation theory, which VASP doesn't have for meta-GGAs. So each permittivity that is labelled r²SCAN+rVV10 has that functional's structure and forces, but PBEsol's optical part and Born charges on that structure. For fields of 1 MV/cm, the atoms are relaxed at fixed strain under the field's forces on their zero-field Born charges, with the symmetry that the field leaves. Gaps are on a finer mesh through Γ. A hybrid's is for the r²SCAN+rVV10 structure, as PBEsol's gap there plus the hybrid's change from it on a coarse mesh. The dielectric-dependent hybrid is PBE0 with its share of exact exchange set to 1 over PBEsol's mean optical permittivity there.", "definitions": "Permittivities are relative and at fixed strain, for one domain with classical ions at 0 K, and have no part from moving walls, hopping defects or carriers. a, b and c are the conventional axes of the ideal rutile structure, as this cell deforms them. Where it shears them, values along a, b and c are along the three perpendicular directions that lie nearest to them. A mean is a third of the trace. A numerical range is for every force constant being 0.1 eV/Å² stiffer or softer, and a permittivity is given as over a value where a direction that carries a dipole is too flat to resolve. The permittivity between two fields is the change in electric displacement over the change in field, each applied to the relaxed cell. An axis's soft mode is the lowest transverse vibration that gives at least a tenth of the ions' permittivity along it, or else the one that gives most. Where several give about a tenth, a slight change in the forces can change which that is. A negative frequency is an imaginary one. A polar distortion is one that allows a polarisation which the ions on their ideal sites wouldn't, and may be only a dopant's off-centring. Shifts are from the nearest ideal sites, less the anions' mean shift. Their polarisation has no part from the electrons, and includes that of the atoms that move around a dopant or vacancy, which isn't ferroelectricity. Space groups hold within 0.012 Å, and coordinations are Hoppe's effective ones. A cell's framework is the bonds of the cations on Ti's sites, up to 1.3 times each one's mean length. The cell counts as its phase while it keeps most of the ideal framework's bonds, gains few others, and keeps roughly its shape, so it may be tilted, distorted, or rebuilt around a dopant.", "known_errors": ["Against measurements, where the first method is judged by marks that were set beforehand. In these checks alone, a cell with any polar distortion counts as having a 1/ε of 0, since none of the measured crystals is ferroelectric.", "1/ε of rutile, anatase, SnO₂ and GeO₂ at room temperature, in r²SCAN+rVV10, PBEsol and the LDA: 7 values are off by a mean 27%, 31% and 21%, or with signs −23%, −31% and −19% (mark 20%). That misses.", "1/ε of rutile, titanates and BaZrO₃ under 50 K, in r²SCAN+rVV10, PBEsol and the LDA: 6 values are off by a mean 32%, 49% and 31%, or with signs −27%, −49% and −2.7% (mark 20%). That misses.", "1/ε between undoped oxides or their axes, in r²SCAN+rVV10, PBEsol and the LDA: 20 changes are off by 23%, 24% and 26% of their mean size (mark 50%); the sign is right in 20, 20 and 20 of 20 (mark 80%). That passes. Scored again afterwards, with each polar cell's own permittivity: 20 changes are off by 24%, 26% and 26% of their mean size; the sign is right in 20, 19 and 20 of 20.", "1/ε with doping or alloying, in rutile, perovskites and MgO, where Al in rutile has only a sign, in r²SCAN+rVV10, PBEsol and the LDA: 7 changes are off by 132%, 122% and 136% of their mean size (mark 50%); the sign is right in 8, 5 and 7 of 10 (mark 80%). That misses. Scored again afterwards, with each polar cell's own permittivity: 7 changes are off by 62%, 72% and 63% of their mean size; the sign is right in 8, 6 and 7 of 10.", "SrTiO₃'s permittivity between ±1 MV/cm at room temperature, from a fit that is probably extrapolated, and which of two directions in rutile a field lowers more, in r²SCAN+rVV10, PBEsol and the LDA: 1 value is off by 39%, 54% and 17%, or with signs 39%, 54% and 17% (mark 30%); the sign is right in 1, 1 and 1 of 1 (mark 100%). That misses.", "Undoped oxides' soft modes at room temperature, in r²SCAN+rVV10, PBEsol and the LDA: 11 values are off by a mean 17%, 27% and 15%, or with signs −14%, −27% and −9% (mark 15%). That misses.", "Undoped oxides' lattice constants at room temperature, in r²SCAN+rVV10, PBEsol and the LDA: 12 values are off by a mean 0.2%, 0.3% and 1.2%, or with signs −0.2%, −0.3% and −1.2% (mark 0.5%). That passes.", "Undoped oxides' optical permittivity, which for the first method is PBEsol's on its structure, in r²SCAN+rVV10, PBEsol and the LDA: 7 values are off by a mean 15%, 16% and 15%, or with signs 15%, 16% and 15% (mark 10%). That misses.", "Undoped oxides' gaps, mostly optical ones, in HSE06, the dielectric-dependent hybrid, r²SCAN+rVV10, PBEsol and the LDA: 18 values are off by a mean 8%, 6%, 29%, 42% and 40%, or with signs −2.6%, 3.0%, −29%, −42% and −40% (mark 10%); 11 changes are off by 38%, 20%, 38%, 48% and 43% of their mean size (mark 50%); the sign is right in 10, 11, 10, 9 and 10 of 11 (mark 80%). That passes.", "Undoped rutile TiO₂ is much too soft here. Its permittivity in r²SCAN+rVV10 is about 270 along a and 440 along c, against a measured 90 and 167 at room temperature, and 115 and 251 at 4 K (Samara and Peercy). So it probably turns polar too readily with strain or dopants. In PBEsol even the stress-free crystal distorts, by its vibration at (½, ½, ¼), which the real one doesn't.", "A ferroelectric cell's permittivity is that of one frozen domain. So a dopant or strain that makes it more polar can lower it here, and yet raise it at room temperature, by bringing the Curie point nearer. No such permittivity has a check against measurements.", "A finer k-mesh moved a soft mode's force constant by up to 0.1 eV/Å² in rutile, anatase and SrTiO₃, which is about 3% of a permittivity of 100, and 30% of one of 1,000. Equivalent axes can differ by as much. Four cases were repeated whole on finer meshes, which moved their gaps by under 1%.", "In the first 63 repeats in Quantum ESPRESSO, with other potentials, PBEsol's 1/ε differed by a median 3%. Soft crystals differed more: KTaO₃'s permittivity was about 330 here and 2,500 there, and BaO's 109 and 75.", "A doped cell is one arrangement, and not an average over them. So the arrangement, and the cell's shape, can decide the sign of a change, and of a trend with the share.", "The learned potential slightly favours polar forms. Of the first 135 cells that were searched again from another seed, two ended lower, by 1 and 4 meV per formula unit. "], "doubts": ["Some of these results are doubtful; see the notes after them."], "static_permittivity_along_a_b_c": {"r²SCAN+rVV10": [166, 166, 510], "PBEsol": [182, 182, 238], "LDA": [140, 140, 439]}, "mean_static_permittivity": {"r²SCAN+rVV10": 280, "PBEsol": 201, "LDA": 240}, "principal_static_permittivities": {"r²SCAN+rVV10": [145, 188, 510], "PBEsol": [162, 202, 238], "LDA": [122, 157, 439]}, "optical_permittivity_along_a_b_c": {"PBEsol on the r²SCAN+rVV10 structure": [6.76, 6.76, 8.02], "PBEsol": [6.69, 6.69, 7.89], "LDA": [6.81, 6.81, 8.06]}, "along c (the most polarisable axis in PBEsol)": {"static_permittivity's_numerical_range": {"r²SCAN+rVV10": [419, 660], "PBEsol": [225, 253], "LDA": [375, 540]}, "permittivity_between_fields_of_±1_MV_per_cm": {"r²SCAN+rVV10": 247, "PBEsol": 319, "LDA": 225}, "polarisation_gained_in_each_field_uC_per_cm2": {"r²SCAN+rVV10": [26.58, 16.9], "PBEsol": [41.99, 14.24], "LDA": [22.02, 17.7]}, "energy_stored_in_each_field_J_per_cm3": {"r²SCAN+rVV10": [9.46, 6.99], "PBEsol": [11.82, 6.31], "LDA": [9.03, 7.24]}}, "soft_mode_along_a_b_c_per_cm": {"r²SCAN+rVV10": [112, 112, 46], "PBEsol": [58, 58, 109], "LDA": [134, 134, 51]}, "its_share_of_the_ions'_permittivity": {"r²SCAN+rVV10": [0.12, 0.12, 0.66], "PBEsol": [0.11, 0.11, 0.43], "LDA": [0.27, 0.27, 0.65]}, "the_cell's_lowest_and_highest_optical_vibration_per_cm": {"PBEsol": [58, 848]}, "gap_eV": {"r²SCAN+rVV10": 2.22, "PBEsol": 1.91, "LDA": 1.83, "HSE06": 3.4, "dielectric-dependent hybrid": 3.12}, "dielectric-dependent_hybrid's_share_of_exact_exchange": 0.139, "space_group": {"r²SCAN+rVV10": "Cm, whose arrangement is itself polar", "PBEsol": "Cm, whose arrangement is itself polar", "LDA": "Cm, whose arrangement is itself polar"}, "a_b_c_A": {"r²SCAN+rVV10": [4.611, 4.611, 2.972], "PBEsol": [4.622, 4.622, 2.964], "LDA": [4.58, 4.58, 2.942]}, "angles_deg": {"r²SCAN+rVV10": [90.0, 90.0, 89.9], "PBEsol": [90.0, 90.0, 89.9], "LDA": [90.0, 90.0, 89.9]}, "volume_per_formula_unit_A3": {"r²SCAN+rVV10": 31.59, "PBEsol": 31.65, "LDA": 30.85}, "mean_polar_shift_of_Ti_along_a_b_c_A": {"r²SCAN+rVV10": [-0.009, 0.009, -0.014], "PBEsol": [-0.01, 0.01, -0.041], "LDA": [-0.009, 0.009, -0.005]}, "polarisation_of_the_ions'_shifts_by_formal_charges_uC_per_cm2": {"r²SCAN+rVV10": 2.7, "PBEsol": 7.0, "LDA": 1.5}, "what_explains_them_in_r²SCAN+rVV10": {"by_element": {"Ti": {"mean_bond_A": 1.954, "shortest_bond_A": 1.829, "coordination": 5.9, "largest_shift_A": 0.12, "mean_PBEsol_born_charge_along_a_b_c_e": [6.01, 6.01, 7.44]}, "Ta": {"mean_bond_A": 1.976, "shortest_bond_A": 1.947, "coordination": 6.0, "largest_shift_A": 0.05, "mean_PBEsol_born_charge_along_a_b_c_e": [7.6, 7.6, 8.18]}, "Mg": {"mean_bond_A": 2.044, "shortest_bond_A": 2.033, "coordination": 6.0, "largest_shift_A": 0.02, "mean_PBEsol_born_charge_along_a_b_c_e": [2.48, 2.48, 2.53]}, "O": {"largest_shift_A": 0.1, "mean_PBEsol_born_charge_along_a_b_c_e": [-2.99, -2.99, -3.61]}}, "framework's_bonds": {"ideal": 96, "lost": 0, "new": 0}, "valence_edge": {"over_the_mean_potential_at_the_oxygen_cores_eV": 122.73, "elements'_shares": {"O": 0.98}}, "conduction_edge": {"over_the_mean_potential_at_the_oxygen_cores_eV": 124.95, "elements'_shares": {"Ti": 0.89, "O": 0.05, "Ta": 0.05}}}, "changes": {"from": "rutile TiO₂, stress-free", "1000 over the mean static permittivity": {"r²SCAN+rVV10": 0.5, "PBEsol": 2.9, "LDA": 0.1, "methods_agree_on_the_sign": "too close to tell"}, "the permittivity between fields of ±1 MV/cm along the most polarisable axis": {"r²SCAN+rVV10": -57.0, "PBEsol": -96.0, "LDA": -47.0, "methods_agree_on_the_sign": "yes"}, "the gap, in eV": {"r²SCAN+rVV10": 0.01, "PBEsol": 0.04, "LDA": -0.01, "HSE06": 0.0, "dielectric-dependent hybrid": 0.12, "methods_agree_on_the_sign": "too close to tell"}}, "r²SCAN+rVV10_structure": {"cell_A": [[4.614, 4.615, 5.944], [4.615, 4.614, -5.944], [-4.606, 4.606, -5.942]], "fractional_positions": {"Ti": "0.1314 0.3802 0.9996; 0.0088 0.9912 0.0101; 0.3693 0.1284 0.9995; 0.1370 0.8630 0.5180; 0.9995 0.5047 0.4999; 0.3769 0.6231 0.5057; 0.2496 0.2544 0.4991; 0.6133 0.3867 0.4860; 0.4953 0.0005 0.4999; 0.2565 0.7435 0.0053; 0.6198 0.8686 0.9996; 0.8716 0.6307 0.9995; 0.7456 0.7504 0.4991", "Ta": "0.8741 0.1259 0.4995; 0.7489 0.2511 0.9935", "Mg": "0.4979 0.5021 0.9977", "O": "0.0997 0.0981 0.4994; 0.2210 0.2769 0.6937; 0.4723 0.0279 0.6940; 0.0288 0.4728 0.3056; 0.0995 0.5970 0.0004; 0.2776 0.2217 0.3054; 0.1518 0.1501 0.0005; 0.3431 0.3425 0.9992; 0.5964 0.0976 0.9990; 0.0280 0.9720 0.8057; 0.2667 0.7333 0.7980; 0.1539 0.6513 0.5020; 0.3487 0.8461 0.5020; 0.5272 0.4728 0.7940; 0.2240 0.7760 0.1969; 0.4020 0.4021 0.5000; 0.5979 0.5980 0.5000; 0.7795 0.2205 0.8017; 0.4700 0.5300 0.2018; 0.6489 0.1538 0.4973; 0.8462 0.3511 0.4973; 0.7303 0.2697 0.2001; 0.9755 0.0245 0.1966; 0.7231 0.7790 0.6937; 0.9721 0.5277 0.6940; 0.5272 0.9712 0.3056; 0.4030 0.9005 0.0004; 0.7783 0.7224 0.3054; 0.6575 0.6569 0.9992; 0.8499 0.8482 0.0005; 0.9024 0.4036 0.9990; 0.9019 0.9003 0.4994"}}, "notes_on_the_results": {"doubts": ["In r²SCAN+rVV10 a vibration that carries a dipole is so soft that the static permittivity along c (the most polarisable axis in PBEsol) is uncertain by more than 20%.", "The functionals differ more than twofold on the polarisation of its ions' shifts, so their static permittivities are for different states.", "In PBEsol a field of 1 MV/cm seems to switch the cell to another polarisation or form, which may even lie slightly lower, so the permittivity between the fields includes that jump, and may not be reversible.", "In r²SCAN+rVV10, PBEsol and the LDA the cell is polar, so its permittivity may be a frozen ferroelectric's, and far from that at room temperature."]}, "run_times": ["a search with the learned potential PET-MAD, 3 runs (48 atoms): 189 to 228 s each on 16 vCPUs (AMD EPYC, Intel Xeon).", "a search with the learned potential PET-MAD, 3 runs (48 atoms): 243 to 313 s each on 32 vCPUs (AMD EPYC).", "PBEsol relaxation in VASP, 22 runs (48 atoms): 107 to 1,312 s each on 32 vCPUs (AMD EPYC, Intel Xeon).", "PBEsol forces on displaced atoms in VASP, 16 runs (48 atoms): 1,011 to 2,727 s each on 32 vCPUs (AMD EPYC, Intel Xeon).", "r²SCAN+rVV10 relaxation in VASP, 4 runs (48 atoms): 586 to 1,627 s each on 32 vCPUs (AMD EPYC).", "PBEsol permittivity and Born charges by perturbation theory in VASP, 3 runs (48 atoms): 3,270 to 3,381 s each on 32 vCPUs (AMD EPYC, Intel Xeon).", "r²SCAN+rVV10 forces on displaced atoms in VASP, 13 runs (48 atoms): 937 to 1,932 s each on 32 vCPUs (AMD EPYC).", "r²SCAN+rVV10 relaxation under constant forces in VASP, 6 runs (48 atoms): 2,025 to 3,588 s each on 32 vCPUs (AMD EPYC).", "r²SCAN+rVV10 levels on a fine mesh in VASP (48 atoms): 1,613 s on 32 vCPUs (AMD EPYC).", "PBEsol relaxation under constant forces in VASP, 3 runs (48 atoms): 714 to 1,219 s each on 32 vCPUs (AMD EPYC).", "PBEsol levels on a fine mesh in VASP, 4 runs (48 atoms): 642 to 2,846 s each on 32 vCPUs (AMD EPYC, Intel Xeon).", "LDA relaxation in VASP, 4 runs (48 atoms): 156 to 1,226 s each on 32 vCPUs (AMD EPYC).", "LDA forces on displaced atoms in VASP, 6 runs (48 atoms): 247 to 2,390 s each on 32 vCPUs (AMD EPYC).", "LDA permittivity and Born charges by perturbation theory in VASP (48 atoms): 2,432 s on 32 vCPUs (AMD EPYC).", "LDA relaxation under constant forces in VASP, 2 runs (48 atoms): 580 to 1,235 s each on 32 vCPUs (AMD EPYC, Intel Xeon).", "LDA levels on a fine mesh in VASP (48 atoms): 875 s on 32 vCPUs (AMD EPYC).", "HSE06 single point in VASP, 3 runs (48 atoms): 3,435 to 8,485 s each on 32 vCPUs (AMD EPYC).", "dielectric-dependent hybrid single point in VASP (48 atoms): 2,985 s on 32 vCPUs (AMD EPYC)."]}